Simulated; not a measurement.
{"formula": "ScRh6Sb4", "space_group": "P-6m2", "property": "relaxed structure and formation energy", "method": {"name": "r²SCAN", "program": "dft", "known_error": "On compounds other than oxides and halides in our tests, it missed measured formation enthalpies by 0.06 eV per atom and volumes by 1.6% on average. Its competing phases and elements may have used any of our builds. Put on one zero, their energies agreed within 0.13 meV per atom in nine of ten, but about one magnetic run in fifty ended in another state."}, "notes": ["A learned potential took the relaxation's first steps, and DFT finished it. No distortion of lower symmetry was looked for, except any that an order of spins or orbitals brings, so the crystal may be unstable against one.", "The values with spin–orbit coupling rest on a further run, with no atom moved. All the others leave it out.", "The hull is built from a list of measured and predicted phases of these elements, in the same method. Most of those were relaxed by a learned potential and then loosely by DFT, which in a few left the potential's cell as it was.", "In our tests the cohesive energies of 22 transition metals missed by 0.4 eV per atom on average, and a compound carries its elements' errors in proportion.", "The states at the Fermi level are averaged over about 0.1 eV.", "A label such as Rh1 counts that element's sites, in the structure's order.", "The formation energy is relative to hcp Sc (ferromagnetic in r²SCAN, unlike the real metal; the moments lower that metal by about 40 meV per Sc atom), fcc Rh and rhombohedral Sb.", "Our list of phases has no other structure of this formula, so none was compared."], "structure": {"cell": {"a": 7.616, "c": 3.889}, "sites": [["Sc", "1a", 0, 0, 0], ["Rh", "3j", 0.5343, 0.4657, 0], ["Rh", "3k", 0.1959, 0.8041, 0.5], ["Sb", "1c", "1/3", "2/3", 0], ["Sb", "3k", 0.812, 0.188, 0.5]], "relaxed_in": "r²SCAN", "before_relaxation": {"source": "a calculated one from the Alexandria database", "space_group": "P-6m2", "cell": {"a": 7.667, "c": 3.918}, "sites": [["Sc", "1a", 0, 0, 0], ["Rh", "3j", 0.5348, 0.4652, 0], ["Rh", "3k", 0.1961, 0.8039, 0.5], ["Sb", "1c", "1/3", "2/3", 0], ["Sb", "3k", 0.8119, 0.1881, 0.5]]}}, "values": {"formation_energy_eV_per_atom": -0.561, "energy_above_hull_meV_per_atom": 86, "cohesive_energy_eV_per_atom": 4.82, "band_gap_eV": 0.0, "states_at_fermi_level_per_eV_per_atom": 0.54, "unenhanced_sommerfeld_coefficient_mJ_per_K2_per_mol_of_atoms": 1.28, "density_g_per_cm3": 9.77, "volume_Å3_per_atom": 17.76, "magnetic_order": "none", "formation_energy_with_spin_orbit_eV_per_atom": -0.554, "band_gap_with_spin_orbit_eV": 0.0, "states_at_fermi_level_with_spin_orbit_per_eV_per_atom": 0.55, "dimensions_of_bonding": 3, "is_polar": false, "nearest_neighbours_Å": {"Rh–Sb": 2.53, "Sc–Sb": 3.15}, "neighbours": {"Sc": "6 Sb at 3.15 Å and 6 Rh at 3.23 Å", "Rh1": "5 Sb (1 at 2.65 and 4 at 2.68 Å) and 6 Rh (2 at 3.02 and 4 at 3.05 Å)", "Rh2": "4 Sb (2 at 2.53 and 2 at 2.66 Å), 6 Rh (4 at 3.05 and 2 at 3.14 Å) and 2 Sc at 3.23 Å", "Sb1": "9 Rh (3 at 2.65 and 6 at 2.66 Å) [tricapped trigonal prism]", "Sb2": "6 Rh (2 at 2.53 and 4 at 2.68 Å) and 2 Sc at 3.15 Å"}, "shortest_distances_of_other_pairs_Å": {"Sb–Sb": 3.32, "Sc–Sc": 3.89}, "lowest_mixture_of_other_formulas": [{"formula": "RhSb", "space_group": "Pnma", "share_of_atoms": 0.636, "formation_energy_eV_per_atom": -0.524, "structure_is_from": "the Materials Project"}, {"formula": "Sc2Rh5Sb", "space_group": "Pbam", "share_of_atoms": 0.364, "formation_energy_eV_per_atom": -0.864, "structure_is_from": "Alexandria"}], "energy_above_that_mixture_meV_per_atom": 86}, "notes_on_the_results": {"notes": ["No lower state came from starting with parallel spins."]}, "run_times": {"relaxation_and_ground_state": ["The learned potential PET-MAD, first guess at the structure, which DFT may not use (11 atoms): 14 s on 4 vCPUs (AMD EPYC).", "r²SCAN single point, 5 runs (11 atoms): from 14 s (225 k-points, light settings) to 36 s (225 k-points, spin-polarised, light settings) on 4 vCPUs (Intel Xeon), summing to 2.2 min.", "r²SCAN relaxation (11 atoms, 250 k-points, 5 steps): 13 s on 16 vCPUs (Intel Xeon).", "r²SCAN single point with band energies (11 atoms, 250 k-points, bands at 128 k-points): 21 s on 16 vCPUs (Intel Xeon).", "r²SCAN single point with density of states (11 atoms, 128 k-points, 1,024-point k-mesh for the density of states): 44 s on 4 vCPUs (Intel Xeon).", "r²SCAN+SOC single point with density of states (11 atoms, 128 k-points, 1,024-point k-mesh for the density of states): 36 s on 16 vCPUs (Intel Xeon).", "Together these used 31 vCPU-minutes."]}}